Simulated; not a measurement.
{"formula": "TaV3Te8", "space_group": "P-6m2", "property": "orbital make-up of the electronic states", "method": {"name": "r²SCAN+rVV10, with Löwdin's projections of the states", "program": "our DFT code", "known_error": "In our tests on 61 crystals, our DFT code and VASP agreed within 0.05 eV on a centre and 1 point on a share nine times in ten, but another choice of orbitals often changes a share by 10 to 60% of itself, and typically moves a centre by 0.1 eV, or by 0.3 for an early metal's d and 0.7 for a metal's p."}, "notes": ["Our DFT code projects the states on free atoms' orbitals, made orthogonal by Löwdin's method, and our own script averages over energy, so counts and shares are approximate.", "A shell's centre is the mean energy of the middle 80% of its filled states, over all its element's atoms, and its marks are the means around their 10% and 90% points. Its count includes its share of the bonds, so a formally empty shell has one too.", "Energies are from the Fermi level, and states are counted down to −17 eV. A shell may have gaps between its marks, so its centre is a mean and needn't be a level. Weight in a distant band can pull a mark far out, and the centre too.", "Densities of states are of both spins, and are converged to about 5%, except beside narrow peaks and in dips. Those at the Fermi level are averaged over about 0.1 eV, so beside a steep edge they take in its tail.", "The rest of the states lies in shells that aren't named, such as most elements' outer s, or in no orbital, as between the atoms. Most metals' empty p shells aren't projected on, so their neighbours' counts and shares take in part of that weight.", "These states are calculated without spin–orbit coupling, which would split Ta 5d and Te 5p.", "The remaining notes are on the crystal's structure and ground state.", "r²SCAN+rVV10 can give a metal moments that are too large, or that the real one lacks, and can choose the wrong order."], "caution": "The crystal's structure or ground state is in some doubt; see the notes after the results.", "structure": {"cell": {"a": 3.65, "c": 27.404}, "sites": [["Ta", "1a", 0, 0, 0], ["V", "1d", "1/3", "2/3", 0.5], ["V", "2g", 0, 0, 0.2522], ["Te", "2g", 0, 0, 0.4374], ["Te", "2h", "1/3", "2/3", 0.0667], ["Te", "2i", "2/3", "1/3", 0.1899], ["Te", "2i", "2/3", "1/3", 0.3149]], "relaxed_in": "r²SCAN+rVV10", "starting_structure": "a calculated one, made by putting other elements into a structure from the Materials Project or the Crystallography Open Database and relaxing it with the learned potential PET-OMat"}, "values": {"filled_shells": {"Ta 5d": {"electrons_per_atom": 4.1, "centre_eV": -2.45, "lower_mark_eV": null, "upper_mark_eV": -0.5}, "V 3d": {"electrons_per_atom": 3.9, "centre_eV": -1.76, "lower_mark_eV": -4.5, "upper_mark_eV": -0.7}, "Te 5s": {"electrons_per_atom": 1.8, "centre_eV": -11.23, "lower_mark_eV": -12.3, "upper_mark_eV": -7.5}, "Te 5p": {"electrons_per_atom": 4.3, "centre_eV": -2.88, "lower_mark_eV": -5.0, "upper_mark_eV": -1.0}}, "states_at_the_fermi_level_per_eV_per_atom": 0.3, "mean_states_per_eV_per_atom_in_ranges_from_the_fermi_level": {"−1.5 to 0 eV": 0.86, "−0.3 to 0 eV": 0.24, "0 to 0.3 eV": 0.41, "0 to 1.5 eV": 0.54}, "shares_at_the_fermi_level_percent": {"V 3d": 37, "Te 5p": 31, "Ta 5d": 26, "Te 5s": 1, "the rest": 4}, "states_at_the_fermi_level_per_eV_per_atom_of_its_element": {"Ta 5d": 0.93, "V 3d": 0.45, "Te 5s": 0.005, "Te 5p": 0.14}}, "ground_state": {"method": "r²SCAN+rVV10", "program": "our DFT code", "energy_above_hull_meV_per_atom": 111, "magnetic_order": "ferrimagnetic", "kind_of_order_is_decided_in_this_method": false}, "notes_on_the_results": {"notes": ["Part of Ta 5d lies far down, among the s bands, which pull its lower mark down to −7.2 eV, so that isn't given as a value.", "Within 1.5 eV of the Fermi level the density of states, per eV and atom and averaged over about 0.1 eV, is highest (1.47) at −0.95 eV. It stays above half of that from −2.43 to −0.63 eV, which reaches beyond those 1.5 eV. Within 1.5 eV of the Fermi level it is lowest (0.18) at +1.25 eV.", "The remaining notes are on the crystal's structure and ground state.", "Another structure of this formula, one from Alexandria in space group C2, lies 37 meV per atom below the crystal.", "The magnetic order is undecided, since the lowest states are too close to rank with confidence.", "Spin–orbit coupling takes the ground state's density of states at the Fermi level from 0.30 to 0.42 per eV per atom."]}, "run_times": {"this_property": ["Our DFT code, r²SCAN+rVV10 single point with density of states (12 atoms, 363 k-points, 1,323-point k-mesh for the density of states, spin-polarised): 7.4 min on 16 vCPUs (AMD EPYC)."]}}